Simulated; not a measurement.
{"material": "Rh₂Ge on Ga₂AsSb(001)", "family": "semiconductors under one contact", "design": {"semiconductor": "Ga2AsSb", "face": "(001)", "contact": "Rh2Ge"}, "name": "Rh₂Ge on Ga₂AsSb(001)", "semiconductor": "Ga2AsSb", "semiconductor_face": "(001)", "contact": "Rh2Ge", "contact_structure": "Co₂Si type", "contact_space_group": "Pnma", "spin": "none, so any magnetic order is left out", "terminating_element": null, "segregated_element": null, "method": "Periodic cells of alternating semiconductor and contact, each with two interfaces and its own orientation of the contact, which takes the strain. The learned potential PET-MAD chose each cell's endings and arrangement. Our DFT code then relaxed all but the semiconductor's middle in r²SCAN (PAW, 480 eV). A barrier joins r²SCAN's Fermi level to the bulk's HSE06 band edges through the electrostatic potential in that middle, with spin–orbit coupling in the valence edge. It and the interface energy are means of the cell's two interfaces. The interface energy is against the bulk semiconductor and the strained contact, whose strain energy is the learned potential's, at the chemical potentials given, which are in the middle of any range that is left free, and against the pure element for any added atoms. That with no reservoir has each cell at the potentials that favour it least, of those that the two crystals allow with the difference between the two mixed elements held as given. A relaxation has settled once its forces are under 0.12 eV/Å and the next step promises under 0.03 eV, or once they are under 0.35 eV/Å and two steps have gained under 0.03 eV.", "check_against_measurements": {"summary": "The calculated electron barriers were compared with 84 published values, for cleanly laid metals and a few silicides on 16 semiconductors, and their difference between two semiconductors under one contact was 0.42 eV off (root mean square), or 0.38 eV without two partly finished cases. Diamond, SiC, GaN and ZnO were then set aside, as their barriers had been 0.6 to 1.2 eV off in separate checks of changing the contact, and on the other eleven it was 0.30 eV off, against 0.58 eV for predicting none, with barriers that were 0.16 eV too low on average, and nearly 0.4 eV on ZnS, ZnTe and CdTe. The difference between two contacts on one III–V crystal was worse than predicting none, and so was that between two nitrides or other such compounds on Si or Ge. On Ge, counting a later comparison, six of the seven contacts that were calculated under 0.35 eV measure 0.49 to 0.60. The ordered alloys, InAs, GaSb, AlSb, AlP, BP, BAs, BeTe, CdSe, the polar faces of CdS, compound contacts on any of these but Si and Ge, hole barriers, interface energies and the effect of changing the face are unchecked.", "properties": {"electron barrier": {"bar": "missed, with an error in a change of 0.42 eV, against a bar of 0.40 and 1.50 for predicting no change, once two partly finished cases are counted", "least_change_taken_as_resolved": "0.45 eV"}}, "failed": {"a barrier's change between two contacts on one III–V crystal": "an error in a change of 0.22 eV, against a bar of 0.40 and 0.17 for predicting no change", "a barrier's change between two nitrides or other such compounds on Si or Ge": "an error in a change of 0.36 eV, against a bar of 0.40 and 0.26 for predicting no change"}}, "notes": ["arsenic's chemical potential is against its layers as r²SCAN relaxed them, which lie much further apart than in grey arsenic", "every interface is clean and at 0 K; the search lets the outer 3 to 4 Å of each crystal mix, which for a reactive metal can take up most or all of the contact, as that may be only 11 Å thick", "the search is short and can miss the lowest arrangement, and the barriers have no image lowering or band bending", "the k-mesh is shifted to leave out the zone's centre, so states at a band's very edge aren't sampled; a negative barrier means that the Fermi level lies in the band, and its size is rough", "VASP supplied the band edges' small steps from the k-mesh to the true extrema, and the spin–orbit shift", "the two mixed elements' chemical potentials differ as the energies of formation of GaAs and GaSb do, or as nearly as the contact allows", "Ga₂AsSb is an ordered crystal, which stands for the alloy with equal parts", "a parent compound's calculated gap is 0.2 to 0.4 eV too narrow, so this crystal's is probably narrower than the real alloy's"], "caution": "Some of these results are doubtful; see the notes after them.", "electron_barrier_eV": 0.21, "hole_barrier_eV": 0.2, "hse06_band_gap_eV": 0.41, "interface_energy_J_per_m2": 0.41, "interface_energy_with_no_reservoir_J_per_m2": 0.7, "values_are": "means over the cells", "cells_without_a_result": 0, "barrier_standard_error_eV": 0.14, "barrier_standard_error_is": "from the 0.14 eV by which such a contact's cells usually scatter", "chemical_potentials_against_the_elements_eV": {"Ga": -0.2, "As": -0.63, "Sb": -0.2, "Rh": -0.35, "Ge": -0.7}, "cells": [{"contact_face": "(001)", "contact_strains_percent": [2.0, -6.9], "area_angstrom2": 104.6, "formula": "As21Ga48Ge45Rh99Sb24", "electron_barrier_eV": 0.21, "hole_barrier_eV": 0.2, "interface_energy_J_per_m2": 0.41, "rough_electron_barriers_at_the_semiconductors_upper_and_lower_faces_from_the_field_in_its_middle_eV": [0.32, 0.1], "depth_of_the_deepest_atom_whose_bonding_differs_from_the_bulks_angstrom": 4.2, "k_mesh": [4, 2, 1], "largest_force_eV_per_angstrom": 0.07, "relaxation_settled": true, "thickest_mixed_layer_angstrom": 2.5, "contact_atoms": 144, "contact_atoms_over_3.6_angstrom_from_the_semiconductors": 96, "structure_from_the_learned_potential": {"lattice_angstrom": [[4.176, 8.351, 0.0], [-8.351, 8.351, 0.0], [0.384, 0.05, 41.464]], "species": ["Ge", "Ge", "Ge", "Ge", "Ge", "Rh", "Rh", "Rh", "Rh", "Rh", "Rh", "Ge", "Rh", "Rh", "Rh", "Ge", "Ge", "Ge", "Ge", "Rh", "Ga", "Ga", "Rh", "Ga", "Rh", "Rh", "Rh", "Rh", "Ga", "Rh", "Ga", "Rh", "Ga", "Rh", "Sb", "Rh", "Sb", "Ga", "Sb", "Rh", "Sb", "Sb", "Sb", "Ga", "Ga", "Ga", "Ga", "Ga", "Ga", "As", "As", "As", "As", "As", "As", "Ga", "Ga", "Ga", "Ga", "Ga", "Ga", "Sb", "Sb", "Sb", "Sb", "Sb", "Sb", "Ga", "Ga", "Ga", "Ga", "Ga", "Ga", "As", "As", "As", "As", "As", "As", "Ga", "Ga", "Ga", "Ga", "Ga", "Ga", "Sb", "Sb", "Sb", "Sb", "Sb", "Sb", "Ga", "Ga", "Ga", "Ga", "Ga", "Ga", "As", "As", "As", "As", "As", "As", "Ga", "Ga", "Ga", "Ga", "Ga", "Ga", "Sb", "Sb", "Sb", "Sb", "Sb", "Sb", "Ga", "Ga", "Ga", "Rh", "Rh", "Ga", "Ga", "As", "As", "As", "Rh", "Rh", "Rh", "Rh", "Rh", "Rh", "Rh", "Ge", "Ge", "Ge", "Ge", "Ge", "Rh", "Rh", "Rh", "Rh", "Rh", "Rh", "Rh", "Rh", "Rh", "Rh", "Ge", "Ge", "Ge", "Ge", "Ge", "Rh", "Rh", "Rh", "Rh", "Rh", "Rh", "Rh", "Rh", "Rh", "Rh", "Ge", "Ge", "Ge", "Ge", "Ge", "Rh", "Rh", "Rh", "Rh", "Rh", "Rh", "Rh", "Rh", "Rh", "Rh", "Ge", "Ge", "Ge", "Ge", "Ge", "Rh", "Rh", "Rh", "Rh", "Rh", "Rh", "Rh", "Rh", "Rh", "Rh", "Ge", "Ge", "Ge", "Ge", "Ge", "Rh", "Rh", "Rh", "Rh", "Rh", "Rh", "Rh", "Rh", "Rh", "Rh", "Ge", "Ge", "Ge", "Ge", "Ge", "Rh", "Rh", "Rh", "Rh", "Rh", "Rh", "Rh", "Rh", "Rh", "Rh", "Ge", "Ge", "Ge", "Ge", "Ge", "Rh", "Rh", "Rh", "Rh", "Rh", "Rh", "Rh", "Rh", "Rh", "Rh"], "cartesian_positions_angstrom": [[-3.479, 3.656, -16.071], [3.206, 6.747, -15.918], [-2.586, 10.312, -15.982], [-0.086, 5.282, -15.958], [-6.091, 8.581, -15.878], [1.006, 3.205, -15.519], [1.498, 9.797, -15.487], [-4.122, 12.917, -15.427], [-5.003, 6.484, -15.38], [-1.32, 8.312, -15.374], [-1.695, 4.216, -14.497], [-2.778, 6.659, -14.468], [-4.05, 9.0, -14.398], [-0.713, 10.972, -14.316], [-3.575, 15.296, -14.07], [-0.705, 2.001, -14.275], [-1.998, 13.126, -14.203], [-5.331, 11.18, -14.211], [0.774, 7.892, -14.059], [-6.905, 9.503, -13.563], [-4.954, 13.437, -13.034], [-1.869, 9.091, -13.031], [-3.208, 11.319, -12.952], [-5.46, 7.453, -12.952], [0.828, 4.007, -12.781], [-3.866, 5.328, -12.771], [-1.006, 6.6, -12.756], [1.545, 9.969, -12.688], [3.589, 8.554, -12.308], [1.903, 6.784, -12.208], [-1.783, 4.039, -12.049], [-2.437, 13.768, -11.842], [-0.839, 11.613, -11.932], [-3.614, 8.293, -11.293], [-6.569, 10.659, -11.181], [-6.908, 8.104, -10.964], [0.324, 5.522, -10.665], [-1.31, 7.829, -10.642], [-3.811, 10.812, -10.524], [-0.707, 2.198, -10.532], [-4.488, 14.596, -10.368], [-4.59, 6.035, -10.353], [0.804, 10.35, -10.135], [-0.03, 0.446, -8.901], [-4.097, 8.426, -8.807], [-0.104, 3.657, -8.672], [0.099, 12.454, -8.573], [-0.023, 8.316, -8.579], [-4.189, 12.618, -8.556], [-2.059, 12.558, -7.277], [-6.254, 8.421, -7.434], [-6.325, 12.442, -7.304], [2.128, 8.264, -7.343], [-2.044, 4.22, -7.204], [-2.118, 8.42, -7.249], [-2.098, 10.488, -5.872], [-6.256, 6.347, -5.949], [-6.248, 10.396, -5.91], [2.082, 6.212, -5.927], [2.078, 10.39, -5.917], [-2.086, 6.32, -5.873], [0.0, 10.439, -4.326], [-4.176, 6.264, -4.326], [-4.176, 10.439, -4.326], [-4.176, 14.615, -4.326], [0.0, 2.088, -4.326], [0.0, 6.264, -4.326], [-4.176, 4.176, -2.748], [-4.176, 8.351, -2.748], [-4.176, 12.527, -2.748], [0.0, 0.0, -2.748], [0.0, 4.176, -2.748], [0.0, 8.351, -2.748], [-2.088, 12.527, -1.374], [-6.264, 8.351, -1.374], [-6.264, 12.527, -1.374], [2.088, 8.351, -1.374], [-2.088, 4.176, -1.374], [-2.088, 8.351, -1.374], [-2.088, 10.439, 0.0], [-6.264, 6.264, 0.0], [-6.264, 10.439, 0.0], [2.088, 6.264, 0.0], [2.088, 10.439, 0.0], [-2.088, 6.264, 0.0], [0.0, 10.439, 1.579], [-4.176, 6.264, 1.579], [-4.176, 10.439, 1.579], [-4.176, 14.615, 1.579], [0.0, 2.088, 1.579], [0.0, 6.264, 1.579], [-4.176, 4.176, 3.158], [-4.176, 8.351, 3.158], [-4.176, 12.527, 3.158], [0.0, 0.0, 3.158], [0.0, 4.176, 3.158], [0.0, 8.351, 3.158], [-2.088, 12.527, 4.531], [-6.264, 8.351, 4.531], [-6.264, 12.527, 4.531], [2.088, 8.351, 4.531], [-2.088, 4.176, 4.531], [-2.088, 8.351, 4.531], [-2.032, 10.438, 5.81], [-6.206, 6.233, 5.847], [-6.317, 10.443, 5.867], [1.982, 6.299, 5.954], [2.151, 10.471, 6.03], [-2.333, 6.321, 6.068], [-4.147, 9.828, 7.191], [-4.121, 14.379, 7.451], [-0.148, 6.826, 7.605], [-0.089, 10.372, 7.596], [0.17, 2.431, 7.706], [-1.032, 13.319, 8.058], [-5.046, 11.703, 8.836], [-7.683, 8.375, 8.522], [-3.069, 7.564, 8.464], [-0.958, 8.707, 9.38], [-3.193, 13.107, 9.593], [-2.47, 10.704, 9.736], [0.305, 5.549, 9.847], [2.935, 7.642, 9.927], [-5.627, 8.491, 9.986], [-3.22, 3.969, 10.09], [1.218, 3.271, 10.048], [-4.452, 6.289, 10.142], [-3.199, 15.578, 11.03], [-3.517, 8.854, 11.034], [2.436, 5.723, 11.148], [-0.424, 10.768, 11.215], [-1.209, 4.152, 11.25], [0.599, 8.673, 11.46], [-5.167, 11.844, 11.618], [-2.455, 6.765, 11.567], [-1.919, 13.524, 11.705], [-0.162, 1.986, 11.605], [-6.152, 9.625, 12.084], [-0.159, 6.519, 12.158], [-2.907, 11.36, 12.176], [2.901, 8.262, 12.217], [-3.679, 4.719, 12.385], [-4.955, 7.163, 12.886], [1.012, 3.962, 12.906], [1.787, 10.61, 12.964], [-1.537, 8.867, 12.986], [-4.028, 13.814, 13.144], [-1.308, 4.319, 13.756], [-3.885, 9.278, 13.592], [1.993, 6.083, 13.667], [-0.511, 10.94, 13.762], [-7.252, 7.71, 13.581], [-2.462, 6.529, 14.067], [-4.992, 11.424, 14.09], [0.88, 8.275, 14.09], [-1.607, 13.133, 14.138], [0.081, 1.581, 14.056], [-3.285, 4.034, 15.138], [-5.777, 8.914, 15.104], [0.073, 5.726, 15.108], [-2.487, 10.616, 15.116], [3.42, 7.392, 15.109], [-4.425, 6.262, 15.46], [-6.87, 11.189, 15.558], [-1.06, 7.916, 15.5], [-3.586, 12.838, 15.514], [2.327, 9.59, 15.51], [-0.835, 3.358, 16.214], [-3.361, 8.309, 16.252], [-5.876, 13.367, 16.19], [-0.011, 10.018, 16.229], [-2.555, 14.971, 16.241], [-2.093, 5.839, 16.912], [-4.632, 10.792, 16.929], [1.253, 7.52, 16.922], [-1.285, 12.476, 16.912], [-7.939, 9.172, 16.948], [-3.14, 3.741, 17.659], [-5.641, 8.681, 17.655], [0.215, 5.408, 17.636], [-2.312, 10.385, 17.657], [-4.803, 15.385, 17.635], [-4.529, 6.461, 18.01], [1.311, 3.195, 18.042], [-1.181, 8.182, 18.022], [-3.714, 13.142, 18.025], [2.149, 9.885, 18.022], [-1.199, 4.056, 19.081], [-3.704, 9.006, 19.085], [2.14, 5.696, 19.082], [-0.37, 10.712, 19.078], [-7.045, 7.303, 19.062], [-2.586, 6.8, 19.432], [-5.115, 11.812, 19.479], [0.757, 8.496, 19.443], [-1.769, 13.454, 19.446], [-0.096, 1.828, 19.461], [-3.632, 4.708, 20.176], [-6.147, 9.674, 20.157], [-0.281, 6.392, 20.186], [-2.807, 11.361, 20.188], [3.067, 8.047, 20.155], [-4.896, 7.18, 20.868], [0.981, 3.865, 20.886], [-1.537, 8.87, 20.871], [-4.05, 13.845, 20.897], [1.817, 10.55, 20.866], [-1.314, 4.302, 21.61], [-3.876, 9.268, 21.622], [2.01, 6.003, 21.596], [-0.502, 10.981, 21.589], [-7.214, 7.654, 21.554], [-2.46, 6.549, 21.969], [-4.986, 11.466, 21.994], [0.921, 8.218, 21.969], [-1.613, 13.201, 21.989], [0.045, 1.525, 21.993], [-3.279, 4.053, 22.962], [-5.814, 8.91, 23.076], [0.08, 5.689, 23.011], [-2.471, 10.675, 22.993], [3.448, 7.326, 23.041], [-4.413, 6.266, 23.409], [-6.884, 11.131, 23.472], [-1.019, 7.894, 23.399], [-3.566, 12.879, 23.379], [2.348, 9.489, 23.49], [-0.85, 3.308, 24.153], [-3.319, 8.319, 24.2], [-5.848, 13.321, 24.09], [-0.027, 10.029, 24.005], [-2.54, 14.931, 24.234], [-2.069, 5.898, 24.744], [-4.595, 10.719, 24.787], [1.348, 7.388, 24.948], [-1.239, 12.498, 24.81], [-8.027, 9.05, 25.102]]}, "structure_relaxed_in_r2scan": {"lattice_angstrom": [[4.176, 8.351, 0.0], [-8.351, 8.351, 0.0], [0.389, 0.052, 41.458]], "species": ["Ge", "Ge", "Ge", "Ge", "Ge", "Rh", "Rh", "Rh", "Rh", "Rh", "Rh", "Ge", "Rh", "Rh", "Rh", "Ge", "Ge", "Ge", "Ge", "Rh", "Ga", "Ga", "Rh", "Ga", "Rh", "Rh", "Rh", "Rh", "Ga", "Rh", "Ga", "Rh", "Ga", "Rh", "Sb", "Rh", "Sb", "Ga", "Sb", "Rh", "Sb", "Sb", "Sb", "Ga", "Ga", "Ga", "Ga", "Ga", "Ga", "As", "As", "As", "As", "As", "As", "Ga", "Ga", "Ga", "Ga", "Ga", "Ga", "Sb", "Sb", "Sb", "Sb", "Sb", "Sb", "Ga", "Ga", "Ga", "Ga", "Ga", "Ga", "As", "As", "As", "As", "As", "As", "Ga", "Ga", "Ga", "Ga", "Ga", "Ga", "Sb", "Sb", "Sb", "Sb", "Sb", "Sb", "Ga", "Ga", "Ga", "Ga", "Ga", "Ga", "As", "As", "As", "As", "As", "As", "Ga", "Ga", "Ga", "Ga", "Ga", "Ga", "Sb", "Sb", "Sb", "Sb", "Sb", "Sb", "Ga", "Ga", "Ga", "Rh", "Rh", "Ga", "Ga", "As", "As", "As", "Rh", "Rh", "Rh", "Rh", "Rh", "Rh", "Rh", "Ge", "Ge", "Ge", "Ge", "Ge", "Rh", "Rh", "Rh", "Rh", "Rh", "Rh", "Rh", "Rh", "Rh", "Rh", "Ge", "Ge", "Ge", "Ge", "Ge", "Rh", "Rh", "Rh", "Rh", "Rh", "Rh", "Rh", "Rh", "Rh", "Rh", "Ge", "Ge", "Ge", "Ge", "Ge", "Rh", "Rh", "Rh", "Rh", "Rh", "Rh", "Rh", "Rh", "Rh", "Rh", "Ge", "Ge", "Ge", "Ge", "Ge", "Rh", "Rh", "Rh", "Rh", "Rh", "Rh", "Rh", "Rh", "Rh", "Rh", "Ge", "Ge", "Ge", "Ge", "Ge", "Rh", "Rh", "Rh", "Rh", "Rh", "Rh", "Rh", "Rh", "Rh", "Rh", "Ge", "Ge", "Ge", "Ge", "Ge", "Rh", "Rh", "Rh", "Rh", "Rh", "Rh", "Rh", "Rh", "Rh", "Rh", "Ge", "Ge", "Ge", "Ge", "Ge", "Rh", "Rh", "Rh", "Rh", "Rh", "Rh", "Rh", "Rh", "Rh", "Rh"], "cartesian_positions_angstrom": [[-3.491, 3.648, -16.065], [3.18, 6.773, -15.925], [-2.588, 10.302, -15.984], [-0.072, 5.282, -15.954], [-6.113, 8.579, -15.904], [0.981, 3.172, -15.556], [1.556, 9.808, -15.495], [-4.119, 12.947, -15.451], [-5.022, 6.488, -15.401], [-1.37, 8.255, -15.368], [-1.69, 4.209, -14.524], [-2.81, 6.611, -14.471], [-4.072, 8.992, -14.433], [-0.716, 10.91, -14.33], [-3.555, 15.294, -14.113], [-0.67, 2.009, -14.245], [-1.976, 13.101, -14.213], [-5.331, 11.196, -14.259], [0.74, 7.948, -14.071], [-6.87, 9.498, -13.554], [-4.926, 13.46, -13.042], [-1.961, 9.084, -13.017], [-3.22, 11.341, -12.988], [-5.447, 7.455, -12.936], [0.812, 3.984, -12.776], [-3.92, 5.287, -12.793], [-1.004, 6.609, -12.791], [1.58, 9.995, -12.688], [3.618, 8.542, -12.328], [1.904, 6.811, -12.236], [-1.791, 4.061, -12.064], [-2.456, 13.776, -11.858], [-0.85, 11.557, -11.948], [-3.663, 8.327, -11.207], [-6.565, 10.654, -11.179], [-6.937, 8.087, -10.94], [0.333, 5.54, -10.693], [-1.362, 7.79, -10.665], [-3.793, 10.879, -10.531], [-0.706, 2.198, -10.52], [-4.506, 14.582, -10.366], [-4.616, 6.03, -10.371], [0.813, 10.373, -10.125], [-0.024, 0.436, -8.887], [-4.095, 8.416, -8.769], [-0.122, 3.669, -8.666], [0.089, 12.484, -8.57], [-0.015, 8.282, -8.62], [-4.211, 12.626, -8.53], [-2.06, 12.564, -7.264], [-6.257, 8.424, -7.416], [-6.348, 12.441, -7.286], [2.136, 8.264, -7.347], [-2.054, 4.221, -7.184], [-2.102, 8.415, -7.232], [-2.1, 10.495, -5.87], [-6.253, 6.351, -5.94], [-6.248, 10.396, -5.896], [2.084, 6.21, -5.924], [2.079, 10.382, -5.916], [-2.084, 6.32, -5.864], [0.0, 10.439, -4.326], [-4.176, 6.264, -4.326], [-4.176, 10.439, -4.326], [-4.176, 14.615, -4.326], [0.0, 2.088, -4.326], [0.0, 6.264, -4.326], [-4.176, 4.176, -2.748], [-4.176, 8.351, -2.748], [-4.176, 12.527, -2.748], [0.0, 0.0, -2.748], [0.0, 4.176, -2.748], [0.0, 8.351, -2.748], [-2.088, 12.527, -1.374], [-6.264, 8.351, -1.374], [-6.264, 12.527, -1.374], [2.088, 8.351, -1.374], [-2.088, 4.176, -1.374], [-2.088, 8.351, -1.374], [-2.088, 10.439, 0.0], [-6.264, 6.264, 0.0], [-6.264, 10.439, 0.0], [2.088, 6.264, 0.0], [2.088, 10.439, 0.0], [-2.088, 6.264, 0.0], [0.0, 10.439, 1.579], [-4.176, 6.264, 1.579], [-4.176, 10.439, 1.579], [-4.176, 14.615, 1.579], [0.0, 2.088, 1.579], [0.0, 6.264, 1.579], [-4.176, 4.176, 3.158], [-4.176, 8.351, 3.158], [-4.176, 12.527, 3.158], [0.0, 0.0, 3.158], [0.0, 4.176, 3.158], [0.0, 8.351, 3.158], [-2.088, 12.527, 4.531], [-6.264, 8.351, 4.531], [-6.264, 12.527, 4.531], [2.088, 8.351, 4.531], [-2.088, 4.176, 4.531], [-2.088, 8.351, 4.531], [-2.045, 10.444, 5.836], [-6.213, 6.234, 5.827], [-6.346, 10.441, 5.867], [1.96, 6.294, 5.962], [2.162, 10.478, 6.029], [-2.329, 6.308, 6.062], [-4.181, 9.857, 7.213], [-4.127, 14.35, 7.412], [-0.167, 6.836, 7.618], [-0.06, 10.452, 7.594], [0.166, 2.4, 7.739], [-0.999, 13.361, 8.047], [-5.019, 11.787, 8.854], [-7.672, 8.311, 8.475], [-3.064, 7.646, 8.49], [-0.961, 8.773, 9.326], [-3.122, 13.134, 9.6], [-2.467, 10.732, 9.761], [0.262, 5.504, 9.824], [2.963, 7.606, 9.951], [-5.622, 8.54, 9.956], [-3.223, 3.94, 10.106], [1.231, 3.274, 10.073], [-4.437, 6.323, 10.136], [-3.166, 15.59, 11.019], [-3.513, 8.862, 11.058], [2.386, 5.697, 11.164], [-0.407, 10.708, 11.233], [-1.209, 4.116, 11.279], [0.628, 8.624, 11.504], [-5.164, 11.829, 11.637], [-2.458, 6.778, 11.594], [-1.884, 13.552, 11.717], [-0.162, 1.954, 11.609], [-6.134, 9.606, 12.121], [-0.17, 6.467, 12.178], [-2.89, 11.392, 12.166], [2.956, 8.209, 12.243], [-3.663, 4.692, 12.374], [-4.932, 7.161, 12.934], [0.999, 3.931, 12.899], [1.799, 10.58, 12.999], [-1.533, 8.846, 13.019], [-4.023, 13.834, 13.127], [-1.308, 4.298, 13.779], [-3.876, 9.295, 13.604], [2.005, 6.041, 13.698], [-0.507, 10.938, 13.767], [-7.246, 7.712, 13.596], [-2.452, 6.499, 14.083], [-4.988, 11.444, 14.098], [0.893, 8.223, 14.094], [-1.6, 13.125, 14.142], [0.088, 1.577, 14.07], [-3.299, 4.057, 15.169], [-5.779, 8.942, 15.113], [0.066, 5.728, 15.132], [-2.491, 10.645, 15.13], [3.422, 7.395, 15.131], [-4.432, 6.279, 15.46], [-6.874, 11.195, 15.568], [-1.062, 7.92, 15.495], [-3.585, 12.852, 15.515], [2.323, 9.586, 15.505], [-0.848, 3.366, 16.227], [-3.364, 8.322, 16.259], [-5.871, 13.37, 16.208], [-0.014, 10.024, 16.223], [-2.556, 14.981, 16.255], [-2.096, 5.861, 16.938], [-4.64, 10.817, 16.958], [1.244, 7.536, 16.949], [-1.294, 12.501, 16.935], [-7.949, 9.184, 16.978], [-3.144, 3.759, 17.663], [-5.65, 8.688, 17.652], [0.207, 5.421, 17.654], [-2.316, 10.395, 17.655], [-4.809, 15.397, 17.646], [-4.54, 6.483, 18.016], [1.29, 3.215, 18.042], [-1.191, 8.213, 18.025], [-3.725, 13.17, 18.034], [2.143, 9.913, 18.019], [-1.188, 4.019, 19.091], [-3.694, 8.962, 19.078], [2.161, 5.657, 19.085], [-0.348, 10.686, 19.069], [-7.028, 7.27, 19.072], [-2.573, 6.778, 19.426], [-5.114, 11.789, 19.476], [0.768, 8.485, 19.443], [-1.763, 13.434, 19.45], [-0.09, 1.812, 19.468], [-3.624, 4.687, 20.165], [-6.14, 9.653, 20.136], [-0.267, 6.374, 20.16], [-2.796, 11.326, 20.156], [3.074, 8.023, 20.143], [-4.885, 7.157, 20.87], [0.996, 3.853, 20.898], [-1.525, 8.864, 20.855], [-4.054, 13.831, 20.909], [1.819, 10.532, 20.87], [-1.306, 4.291, 21.61], [-3.852, 9.24, 21.614], [2.007, 6.0, 21.599], [-0.498, 10.97, 21.58], [-7.206, 7.627, 21.564], [-2.442, 6.525, 21.954], [-4.955, 11.433, 21.97], [0.916, 8.199, 21.969], [-1.611, 13.167, 21.97], [0.06, 1.502, 21.984], [-3.283, 4.048, 22.96], [-5.805, 8.939, 23.041], [0.061, 5.709, 23.02], [-2.46, 10.667, 22.988], [3.43, 7.362, 23.041], [-4.415, 6.253, 23.389], [-6.875, 11.146, 23.447], [-1.028, 7.9, 23.404], [-3.562, 12.853, 23.387], [2.329, 9.523, 23.456], [-0.854, 3.329, 24.118], [-3.337, 8.315, 24.176], [-5.853, 13.342, 24.061], [-0.031, 10.026, 24.025], [-2.549, 14.952, 24.184], [-2.098, 5.89, 24.728], [-4.586, 10.731, 24.766], [1.318, 7.414, 24.942], [-1.244, 12.505, 24.816], [-8.029, 9.056, 25.044]]}}], "notes_on_the_results": {"notes": ["at electron barriers under 0.19 eV the Fermi level is inside r²SCAN's own conduction band, whose electrons may hold the barrier up", "in its cell the two crystals have mixed, so the interface isn't abrupt: the barrier there is that of the mixed layer found, and not of the contact's own crystal and face, and the interface energy includes the heat of that reaction, as far as this thin cell and short search let it go", "the search could add or remove atoms at the chemical potentials given, as if from a reservoir, and the interface energy includes what that gained; had the two crystals been their only source, with pure elements left over or the alloy's proportions shifted, the same cells would give 0.70 J/m², or less if those elements reacted in turn", "along (001) this ordered alloy is a stack of pure planes, and the search tried only three of each face's four endings, so which parent compound's layer meets the contact, and a surplus of up to a plane, may come from that limit or from only a slight preference"]}, "run_times": ["structure search with the learned potential PET-MAD (237 atoms): 903 s on 16 vCPUs (AMD EPYC).", "r²SCAN relaxation in our DFT code (237 atoms): 423 s on 60 vCPUs (Intel Xeon).", "r²SCAN single point in our DFT code (237 atoms): 1,251 s on 60 vCPUs (Intel Xeon)."]}